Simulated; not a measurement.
{"formula": "CdSnSbAs", "space_group": "Cc", "property": "plasma frequency and Fermi velocity", "method": {"name": "r²SCAN+rVV10", "program": "The DFT code and BoltzTraP2 26.3.1", "known_error": "In our tests on 28 metals, its plasma frequencies missed the measured ones by 13% in the median and were mostly too high, most of all in the magnets Fe and FeSn, at 1.7 and 2.6 times the measured."}, "caution": "Some of these results are doubtful; see the notes after them.", "values": {"plasma_frequency_eV": null, "rms_fermi_velocity_1e5_m_per_s": null, "resistivity_times_mean_free_path_1e-16_ohm_m2": null}, "structure": {"cell": {"a": 8.956, "b": 8.956, "c": 7.596, "beta": 125.35}, "sites": [["Cd", "4a", 0, 0.1384, 0], ["Sn", "4a", 0.0236, 0.3848, 0.5], ["Sb", "4a", 0.1387, 0.1235, 0.7504], ["As", "4a", 0.1379, 0.3772, 0.2497]], "relaxed_in": "r²SCAN+rVV10", "starting_structure": "a calculated one from the Open Quantum Materials Database"}, "ground_state": {"method": "r²SCAN+rVV10", "program": "dft", "energy_above_hull_meV_per_atom": 10, "magnetic_order": "none"}, "notes_on_the_results": {"notes": ["BoltzTraP2 interpolated the bands from 1704 irreducible k-points. The sums over the Fermi surface are at 300 K, without spin–orbit coupling. The plasma frequency is Drude's, unscreened. All electrons are taken to have one mean free path λ, which isn't calculated. Correlations that make electrons heavier are left out. The figures below failed a check, so they are only a guide, and aren't given as values.", "The plasma frequency is 0.15 eV at 7° from c, 0.13 along b and 0.12 at 7° from the normal to the bc plane, with a root mean square of 0.14. The root-mean-square velocity is 5.29 × 10⁵ m/s.", "The resistivity times λ is 14000 × 10⁻¹⁶ Ω m² along c, 19000 along b and 22000 normal to the bc plane, with a harmonic mean of 18000. A product of over 999 isn't given as a value, since it is only rough, and the k-mesh's noise can make it far too low.", "With under 0.02 states per eV and atom at the Fermi level the sums are unsure, since the k-meshes may miss or misjudge such small pockets of carriers. The valence and conduction bands overlap by next to nothing, if at all, so the number of carriers depends strongly on the temperature.", "These figures aren't settled: between the two densest k-meshes that were used, the lowest, the middle and the highest plasma frequency differ by 0.01, 0.01 and 0.02 eV, and their root mean square by 8%.", "A plasma frequency under 0.2 eV may be mostly the k-mesh's noise.", "These figures fail our check of the slopes at some points, where the interpolated ones are about 13% too shallow.", "The remaining notes are on the crystal's structure and ground state.", "The ground state's bands, in r²SCAN+rVV10, touch or overlap only slightly, and that functional can close a real gap."]}, "run_times": {"this_property": ["r²SCAN+rVV10 single point with band energies, 7 runs (8 atoms, 100 k-points): from 32 s (bands at 89 k-points) to 3.8 min (bands at 1,704 k-points) on 16 vCPUs (AMD EPYC), summing to 9.0 min.", "BoltzTraP2, band interpolation and Boltzmann transport, 4 runs (8 atoms, 4 bands): from 2 s (241 irreducible k-points) to 14 s (1,704 irreducible k-points) on 4 vCPUs, summing to 23 s.", "Together these used 2.4 vCPU-hours."]}}